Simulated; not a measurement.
{"formula": "Ca2H2(CN2)", "space_group": "P-3m1", "property": "effective masses", "method": {"name": "r²SCAN without spin–orbit coupling or phonons, as the bare bands' conductivity masses, averaged over each edge's carriers at 300 K", "program": "The DFT code and BoltzTraP2 26.3.1", "known_error": "In our tests against HSE06 with spin–orbit coupling, r²SCAN's mean masses were 8% off for the electrons of 12 semiconductors and 13% off for the holes of nine, which were mostly too light."}, "notes": ["A carrier's mass is the harmonic mean over directions.", "The distance to the next band is the least at one k-point, among the states within 0.1 eV of the edge.", "Coordinates of k are in the reciprocal axes of the conventional cell.", "The remaining notes are on the crystal's structure and ground state.", "The gap in r²SCAN is typically 20 to 30% too narrow, by our tests."], "values": {"electron_mass_mₑ": 1.0, "electron_masses_by_direction_mₑ": {"in the ab plane": 1.1, "along c": 0.92}, "electron_density_of_states_mass_mₑ": 2.4, "effective_density_of_conduction_states_at_300_K_per_cm3": 9.2e+19, "conduction_bottom_at": "L", "distance_to_the_next_conduction_band_eV": 1.53, "hole_mass_mₑ": 1.5, "hole_masses_by_direction_mₑ": {"in the ab plane": 2.5, "along c": 0.83}, "hole_density_of_states_mass_mₑ": 5.2, "effective_density_of_valence_states_at_300_K_per_cm3": 3e+20, "valence_top_at": "near k = (0.09, 0.06, 0)", "distance_to_the_next_valence_band_eV": 0.67}, "structure": {"cell": {"a": 3.739, "c": 8.048}, "sites": [["Ca", "2d", "1/3", "2/3", 0.3017], ["C", "1a", 0, 0, 0], ["N", "2c", 0, 0, 0.1526], ["H", "2d", "1/3", "2/3", 0.5911]], "relaxed_in": "r²SCAN", "starting_structure": "a calculated one from the Alexandria database"}, "ground_state": {"method": "r²SCAN", "program": "dft", "energy_above_hull_meV_per_atom": 18, "magnetic_order": "none"}, "run_times": {"this_property": ["r²SCAN single point with band energies, 6 runs (7 atoms, 108 k-points): from 4 s (bands at 1 k-point) to 10 s (bands at 320 k-points) on 4 vCPUs (Intel Xeon), summing to 42 s.", "BoltzTraP2, band interpolation and Boltzmann transport (7 atoms, 2 bands, 566 irreducible k-points): 7 s on 4 vCPUs (AMD EPYC).", "Together these used 3.3 vCPU-minutes."]}}